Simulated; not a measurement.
{"formula": "Sn3BiAs4", "space_group": "Cmmm", "property": "relaxed structure and formation energy", "method": {"name": "r²SCAN+rVV10", "program": "our DFT code"}, "notes": ["A learned potential took the relaxation's first steps, and DFT finished it. No distortion of lower symmetry was looked for, except any that an order of spins or orbitals brings, so the crystal may be unstable against one.", "The values with spin–orbit coupling rest on a further run, with no atom moved. All the others leave it out. In our tests on six compounds, our DFT code and VASP differed by 0.01 eV per atom on average in the coupling's effect on the formation energy.", "The hull is built from a list of measured and predicted phases of these elements, in the same method. Most of those were relaxed by a learned potential and then loosely by DFT, which in a few left the potential's cell as it was.", "Without spin–orbit coupling, which lowers free atoms of Tl, Pb, Bi and Po, the cohesive energy is too high.", "The states at the Fermi level are averaged over about 0.1 eV.", "A label such as Sn1 counts that element's sites, in the structure's order.", "Our list of phases has no other structure of this formula, so none was compared."], "structure": {"cell": {"a": 8.199, "b": 11.564, "c": 4.089}, "sites": [["Sn", "2a", 0, 0, 0], ["Sn", "4f", 0.25, 0.25, 0.5], ["Bi", "2b", 0.5, 0, 0], ["As", "4h", 0.241, 0, 0.5], ["As", "4i", 0, 0.2458, 0]], "relaxed_in": "r²SCAN+rVV10", "before_relaxation": {"source": "a calculated one from the Alexandria database", "space_group": "Cmmm", "cell": {"a": 8.266, "b": 11.694, "c": 4.165}, "sites": [["Sn", "2a", 0, 0, 0], ["Sn", "4f", 0.25, 0.25, 0.5], ["Bi", "2b", 0.5, 0, 0], ["As", "4h", 0.2413, 0, 0.5], ["As", "4i", 0, 0.2457, 0]]}}, "values": {"formation_energy_eV_per_atom": -0.053, "energy_above_hull_meV_per_atom": 29, "cohesive_energy_eV_per_atom": 3.2, "band_gap_eV": 0.0, "states_at_fermi_level_per_eV_per_atom": 0.36, "unenhanced_sommerfeld_coefficient_mJ_per_K2_per_mol_of_atoms": 0.85, "density_g_per_cm3": 7.41, "volume_Å3_per_atom": 24.23, "magnetic_order": "none", "formation_energy_with_spin_orbit_eV_per_atom": -0.033, "band_gap_with_spin_orbit_eV": 0.0, "states_at_fermi_level_with_spin_orbit_per_eV_per_atom": 0.41, "dimensions_of_bonding": 3, "is_polar": false, "nearest_neighbours_Å": {"Sn–As": 2.84, "Bi–As": 2.94}, "neighbours": {"Sn1": "6 As at 2.84 Å [SnAs₆ octahedron]", "Sn2": "6 As (2 at 2.89 and 4 at 2.90 Å) [SnAs₆ octahedron]", "Bi": "6 As (2 at 2.94 and 4 at 2.95 Å) [BiAs₆ octahedron]", "As1": "4 Sn (2 at 2.84 and 2 at 2.89 Å) and 2 Bi at 2.95 Å", "As2": "5 Sn (1 at 2.84 and 4 at 2.90 Å) and 1 Bi at 2.94 Å"}, "lowest_mixture_of_other_formulas": [{"formula": "SnAs", "space_group": "I4mm", "share_of_atoms": 0.75, "formation_energy_eV_per_atom": -0.094, "structure_is_by_analogy": true}, {"formula": "BiAs", "space_group": "R3m", "share_of_atoms": 0.25, "formation_energy_eV_per_atom": -0.046, "structure_is_by_analogy": true}], "energy_above_that_mixture_meV_per_atom": 29}, "notes_on_the_results": {"notes": ["Through its 6 As, Sn1 shares edges with 10 Sn and 2 Bi, and corners with 6 Bi. Through its 6 As, Sn2 shares edges with 8 Sn and 4 Bi, and corners with 6 Sn (Sn–As–Sn 177 to 178°). Through its 6 As, Bi shares edges with 10 Sn and 2 Bi, and corners with 6 Sn.", "The formation energy is relative to grey Sn, rhombohedral Bi and grey As.", "No moments survive from a start with parallel spins."], "on_the_method": {"known_error": "On compounds with a large volume per atom in our tests, it missed measured formation enthalpies by 0.06 eV per atom and volumes by 1.7% on average. Its competing phases and elements may have used any of our builds. Put on one zero, their energies agreed within 0.13 meV per atom in nine of ten, but about one magnetic run in fifty ended in another state."}}, "run_times": {"relaxation_and_ground_state": ["The learned potential PET-MAD, first guess at the structure, which DFT may not use (8 atoms): 16 s on 4 vCPUs (AMD EPYC).", "Our DFT code, r²SCAN+rVV10 single point, 4 runs (8 atoms): from 9 s (180 k-points, light settings) to 20 s (432 k-points) on 4 vCPUs (AMD EPYC), summing to 55 s.", "Our DFT code, r²SCAN+rVV10 relaxation, 2 runs (8 atoms): 14 s (224 k-points, 5 steps) and 15 s (432 k-points, 4 steps) on 16 vCPUs (AMD EPYC).", "Our DFT code, r²SCAN+rVV10 single point with band energies (8 atoms, 240 k-points, bands at 185 k-points): 12 s on 16 vCPUs (AMD EPYC).", "Our DFT code, r²SCAN+rVV10 single point with density of states (8 atoms, 96 k-points, 768-point k-mesh for the density of states): 10 s on 16 vCPUs (AMD EPYC).", "Our DFT code, r²SCAN+rVV10+SOC single point with density of states (8 atoms, 96 k-points, 768-point k-mesh for the density of states): 22 s on 16 vCPUs (AMD EPYC).", "Together these used 24 vCPU-minutes."]}}